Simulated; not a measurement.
{"formula": "Sc5Sn2Sb", "space_group": "I4/mcm", "property": "Mössbauer parameters", "of": {"nucleus": "119Sn"}, "method": {"name": "r²SCAN", "program": "dft", "known_error": "In our tests its isomer shifts missed 27 measured ones by 0.12 mm/s on average, and its splittings were typically a quarter off, and too large for tin(II)."}, "notes": ["The parameters are for atoms at rest. Velocities are for the γ ray of 23.87 keV. The splitting has the sign of eQVzz, for the excited level's tabulated quadrupole moment Q of −132 mb (Stone, IAEA, INDC(NDS)-0833, 2021).", "The hyperfine field rests on the calculated magnetic order, leaves out its orbital and dipolar parts, and isn't given as a value. At Sb in Pd₂MnSb it was 15% too large (Phys. Rev. C 13, OSTI 7362589).", "The isomer shift is against CaSnO₃ or SnO₂, from the density at the nucleus by a straight line that is fitted to the measured shifts of 27 sites. How well it ranks similar crystals hasn't been tested.", "Spin–orbit coupling is left out, which can move the gradients at and beside Sn and Sb. In our tests it moved some heavy elements' by next to nothing, and Bi's in Bi₂Se₃ by over half.", "The gradients are those of the magnetic state, whose order, uneven filling of the orbitals or slight distortion can give a site a gradient or an asymmetry that the structure's symmetry forbids.", "The remaining notes are on the crystal's structure and ground state.", "r²SCAN can give a metal moments that are too large, or that the real one lacks, and can choose the wrong order."], "values": {"sites": {"Sn": {"isomer_shift_mm_per_s": 1.81, "quadrupole_splitting_mm_per_s": -0.92, "Vzz_1e21_V_per_m2": 10.5, "asymmetry": 0.6, "Vzz_axis": "at right angles to c (towards a neighbouring Sn)", "contact_hyperfine_field_T": null}}}, "structure": {"cell": {"a": 7.593, "c": 13.009}, "sites": [["Sc", "4c", 0, 0, 0], ["Sc", "16l", 0.1574, 0.6574, 0.1525], ["Sn", "8h", 0.3565, 0.8565, 0], ["Sb", "4a", 0, 0, 0.25]], "relaxed_in": "r²SCAN", "starting_structure": "a guess, made by putting other elements into a known structure and scaling its cell"}, "ground_state": {"method": "r²SCAN", "program": "dft", "energy_above_hull_meV_per_atom": 92, "magnetic_order": "ferromagnetic"}, "notes_on_the_results": {"notes": ["At Sn the calculation gives a contact hyperfine field of −11.1 T, counted as positive along the crystal's net spin moment.", "By Löwdin's projections, Sn's valence shell holds 1.42 s and 3.43 p electrons, of which the p orbital along the axis of Vzz holds 1.01 electrons, and the two across it 1.21 each on average. These counts move charge from anions to cations, so they compare only between sites with like neighbours, and to about 0.03 electron. In our tests an imbalance of under 0.2 electron followed the gradient poorly. In a few test crystals an s electron was worth about +3.6 mm/s of shift, and a p electron −0.4."]}, "run_times": {"this_property": ["r²SCAN single point with electric field gradients, 2 runs (16 atoms, spin-polarised): 40 s (245 k-points) and 53 s (600 k-points) on 16 vCPUs.", "r²SCAN single point (16 atoms, 256 k-points, spin-polarised): 38 s on 16 vCPUs (AMD EPYC).", "Together these used 35 vCPU-minutes."]}}